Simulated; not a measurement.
{"formula": "TiMn3Ir2Al2", "space_group": "P-4m2", "property": "orbital make-up of the electronic states", "method": {"name": "r²SCAN, with Löwdin's projections of the states", "program": "our DFT code", "known_error": "In our tests on 61 crystals, our DFT code and VASP agreed within 0.05 eV on a centre and 1 point on a share nine times in ten, but another choice of orbitals often changes a share by 10 to 60% of itself, and typically moves a centre by 0.1 eV, or by 0.3 for an early metal's d and 0.7 for a metal's p."}, "notes": ["Our DFT code projects the states on free atoms' orbitals, made orthogonal by Löwdin's method, and our own script averages over energy, so counts and shares are approximate.", "A shell's centre is the mean energy of the middle 80% of its filled states, over all its element's atoms, and its marks are the means around their 10% and 90% points. Its count includes its share of the bonds, so a formally empty shell has one too.", "Energies are from the Fermi level, and states are counted down to −12 eV, or −17 for Ti 3d and Al 3p. A shell may have gaps between its marks, so its centre is a mean and needn't be a level. Weight in a distant band can pull a mark far out, and the centre too.", "Densities of states are of both spins, and are converged to about 5%, except beside narrow peaks and in dips. Those at the Fermi level are averaged over about 0.1 eV, so beside a steep edge they take in its tail.", "The rest of the states lies in shells that aren't named, such as most elements' outer s, or in no orbital, as between the atoms. Most metals' empty p shells aren't projected on, so their neighbours' counts and shares take in part of that weight.", "These states are calculated without spin–orbit coupling, which would split Ir 5d.", "The remaining notes are on the crystal's structure and ground state.", "r²SCAN can give a metal moments that are too large, or that the real one lacks, and can choose the wrong order.", "r²SCAN's large moments on Mn made several metals' volumes over 5% too large in our tests."], "structure": {"cell": {"a": 4.398, "c": 5.841}, "sites": [["Ti", "1a", 0, 0, 0], ["Mn", "1c", 0.5, 0.5, 0.5], ["Mn", "2g", 0, 0.5, 0.27], ["Ir", "2g", 0, 0.5, 0.7592], ["Al", "1b", 0.5, 0.5, 0], ["Al", "1d", 0, 0, 0.5]], "relaxed_in": "r²SCAN", "starting_structure": "a calculated one from the Open Quantum Materials Database"}, "values": {"filled_shells": {"Ti 3d": {"electrons_per_atom": 2.9, "centre_eV": -2.59, "lower_mark_eV": -5.3, "upper_mark_eV": -0.4}, "Mn 3d": {"electrons_per_atom": 5.6, "centre_eV": -3.19, "lower_mark_eV": -4.9, "upper_mark_eV": -1.1}, "Ir 5d": {"electrons_per_atom": 8.1, "centre_eV": -3.51, "lower_mark_eV": -5.3, "upper_mark_eV": -1.7}, "Al 3p": {"electrons_per_atom": 2.6, "centre_eV": -3.89, "lower_mark_eV": -6.6, "upper_mark_eV": -0.9}}, "states_at_the_fermi_level_per_eV_per_atom": 0.5, "mean_states_per_eV_per_atom_in_ranges_from_the_fermi_level": {"−1.5 to 0 eV": 0.51, "−0.3 to 0 eV": 0.5, "0 to 0.3 eV": 0.55, "0 to 1.5 eV": 0.67}, "shares_at_the_fermi_level_percent": {"Mn 3d": 38, "Ti 3d": 20, "Ir 5d": 17, "Al 3p": 15, "the rest": 10}, "states_at_the_fermi_level_per_eV_per_atom_of_its_element": {"Ti 3d": 0.79, "Mn 3d": 0.51, "Ir 5d": 0.35, "Al 3p": 0.29}}, "ground_state": {"method": "r²SCAN", "program": "our DFT code", "energy_above_hull_meV_per_atom": 1, "magnetic_order": "antiferromagnetic"}, "notes_on_the_results": {"notes": ["Within 1.5 eV of the Fermi level the density of states, per eV and atom and averaged over about 0.1 eV, is highest (0.98) at +0.85 eV. It stays above half of that from −0.23 to +1.03 eV. Within 1.5 eV of the Fermi level it is lowest (0.33) at +1.15 eV."]}, "run_times": {"this_property": ["Our DFT code, r²SCAN single point with density of states (16 atoms, 192 k-points, 1,350-point k-mesh for the density of states, spin-polarised): 63 s on 16 vCPUs (AMD EPYC)."]}}